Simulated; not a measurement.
{"material": "amorphous Hf₀.₅Sr₀.₅O₁.₀₉N₀.₂₇ on 4H-SiC", "family": "amorphous insulators on GaN and silicon carbide", "design": {"channel": "4H-SiC", "host": "Sr", "guest": "Hf", "share": 0.5, "nitrogen": 0.2}, "what": "one cell of amorphous Hf₀.₅Sr₀.₅O₁.₀₉N₀.₂₇", "formula": "Hf22Sr22N12O48", "method": "Quenched from the melt with the learned potential PET-MAD, which also gave the vibrations, and relaxed with its cell in r²SCAN (our DFT code). The gap with vibrations is from one snapshot, so its difference from the gap at rest is noisy. A gap is at Γ. It passes over one filled level for every 20 anions, and up to as many empty ones that are spread over fewer than ten atoms. The optical permittivity is from r²SCAN in VASP.", "check_against_measurements": {"summary": "Barriers for holes were compared with 18 photoemission values from three groups, mostly of simple oxides on GaN. A change of insulator within one group's values was 0.63 eV off, against 1.03 eV for predicting no change, but among the metal oxides alone it was hardly better than predicting no change. Barriers for electrons failed the same check (1.6 eV off, no better than no change), and oxynitrides, the interface's own dipole and the other properties are unchecked.", "properties": {"barrier for holes": {"bar": "missed, with an error in a change of 0.63 eV, where 0.5 was allowed and predicting no change gives 1.03", "least_change_taken_as_resolved": "0.65 eV"}}, "failed": {"barrier for electrons": "an error in a change of 1.63 eV, against a bar of 0.50 and 1.60 for predicting no change"}}, "known_limit": "Against 12 measured cases on GaN and SiC, ten of this method's conduction edges were within about 0.8 eV, as often high as low. MgO's was about 3 eV too low, and that of an oxide of Al and Ti 1.5 eV too high. So a change in the barrier for electrons between insulators was no better than predicting none.", "caveats": ["By our own rule, a cell is partly crystallised if its cations' strongest Bragg peak is over half a perfect crystal's. Glassy ones have 0.15 to 0.4 of it, and some lie between.", "The hybrid's gaps of these glasses can miss those of real films by about 2 eV either way. Silica's is 9.9 eV against a measured 8.9 (Afanas'ev and Stesmans, 2000), and MgO's barriers on GaN are 2.3 eV for holes and 0.1 for electrons, against a measured 1.2 and 2.8 (Supardan and colleagues, 2019)."], "quench_ps": 13.8, "partly_crystallised": false, "density_g_cm3": 6.394, "optical_permittivity_zz": 3.742, "gap_ev": {"r2scan": 2.432, "hse06": 3.181, "dielectric_dependent_pbe0": 4.028, "dielectric_dependent_pbe0_with_vibrations": 3.984}, "cations": {"Hf": {"anions_around": 5.318, "median_bond_angstrom": 2.082}, "Sr": {"anions_around": 5.955, "median_bond_angstrom": 2.574}}, "largest_force_left_ev_angstrom": 0.024, "structure_from_learned_potential": {"lattice_angstrom": [[12.118, 0.0, 0.0], [0.0, 12.118, 0.0], [0.0, 0.0, 12.118]], "sites_fractional": [["Hf", 0.7672, 0.8272, 0.774], ["Hf", 0.9149, 0.1029, 0.4825], ["O", 0.0207, 0.9727, 0.4925], ["Sr", 0.8299, 0.6052, 0.9967], ["O", 0.7165, 0.7429, 0.9015], ["O", 0.2499, 0.588, 0.5834], ["N", 0.9502, 0.3201, 0.0675], ["Sr", 0.6756, 0.1114, 0.3073], ["O", 0.9872, 0.9471, 0.1245], ["Sr", 0.3393, 0.6698, 0.1993], ["Hf", 0.5658, 0.1607, 0.0524], ["O", 0.0144, 0.146, 0.2209], ["Sr", 0.4337, 0.1371, 0.5443], ["Sr", 0.2689, 0.0743, 0.8361], ["Hf", 0.1673, 0.0359, 0.5645], ["Hf", 0.0319, 0.3465, 0.8911], ["O", 0.665, 0.1946, 0.9031], ["O", 0.0142, 0.4998, 0.9514], ["O", 0.0175, 0.7524, 0.9734], ["N", 0.7147, 0.7085, 0.3612], ["O", 0.438, 0.968, 0.7782], ["Hf", 0.0009, 0.7773, 0.1368], ["Sr", 0.7332, 0.2868, 0.6952], ["O", 0.2227, 0.8643, 0.5034], ["Sr", 0.1654, 0.288, 0.3787], ["O", 0.706, 0.5637, 0.1446], ["N", 0.3847, 0.8484, 0.028], ["Sr", 0.1261, 0.7014, 0.391], ["Sr", 0.6728, 0.9954, 0.5823], ["O", 0.9549, 0.8023, 0.3164], ["O", 0.8883, 0.2911, 0.8298], ["O", 0.1402, 0.9607, 0.9585], ["O", 0.1309, 0.2158, 0.9372], ["O", 0.4976, 0.0894, 0.184], ["Hf", 0.6126, 0.6312, 0.2532], ["O", 0.528, 0.7426, 0.1747], ["Hf", 0.5058, 0.5367, 0.694], ["Sr", 0.9505, 0.0855, 0.7719], ["O", 0.0626, 0.1752, 0.5212], ["O", 0.8002, 0.9701, 0.4167], ["N", 0.1675, 0.7876, 0.1784], ["N", 0.0206, 0.3913, 0.2831], ["Sr", 0.1692, 0.6216, 0.9571], ["Hf", 0.3388, 0.091, 0.2559], ["O", 0.5381, 0.229, 0.3957], ["O", 0.8266, 0.779, 0.138], ["O", 0.7778, 0.384, 0.2625], ["Hf", 0.2446, 0.9091, 0.0903], ["Sr", 0.3023, 0.794, 0.6751], ["O", 0.4929, 0.9355, 0.4992], ["O", 0.1039, 0.4008, 0.7557], ["O", 0.9835, 0.6298, 0.5053], ["Sr", 0.5767, 0.7354, 0.5179], ["Hf", 0.043, 0.0948, 0.0604], ["O", 0.1572, 0.7203, 0.7871], ["Hf", 0.5542, 0.0721, 0.8223], ["Sr", 0.2943, 0.2826, 0.0568], ["O", 0.8284, 0.1238, 0.6163], ["N", 0.5299, 0.482, 0.2708], ["O", 0.6826, 0.9651, 0.7917], ["Hf", 0.3474, 0.5604, 0.4609], ["O", 0.6378, 0.4573, 0.7389], ["N", 0.9228, 0.8706, 0.7703], ["Hf", 0.0749, 0.8556, 0.8353], ["O", 0.2054, 0.4602, 0.0802], ["O", 0.485, 0.6957, 0.7217], ["O", 0.7199, 0.4009, 0.9988], ["O", 0.3325, 0.2666, 0.2541], ["O", 0.4009, 0.4434, 0.7735], ["Hf", 0.504, 0.9054, 0.1401], ["Sr", 0.0833, 0.9729, 0.3018], ["Hf", 0.6605, 0.4014, 0.153], ["Sr", 0.7863, 0.9394, 0.0257], ["O", 0.715, 0.2082, 0.127], ["N", 0.2797, 0.0607, 0.4125], ["O", 0.9845, 0.6037, 0.1638], ["Sr", 0.2654, 0.3537, 0.6639], ["N", 0.146, 0.9614, 0.7165], ["O", 0.2667, 0.1547, 0.6444], ["O", 0.2504, 0.5566, 0.3329], ["O", 0.5778, 0.1553, 0.6832], ["O", 0.6709, 0.9326, 0.2084], ["Hf", 0.4492, 0.3472, 0.3368], ["Hf", 0.911, 0.28, 0.2376], ["Hf", 0.0494, 0.4565, 0.1298], ["Sr", 0.0683, 0.5787, 0.6712], ["N", 0.2226, 0.0754, 0.1409], ["O", 0.5024, 0.5443, 0.5327], ["O", 0.5166, 0.3172, 0.0927], ["O", 0.4476, 0.1732, 0.9244], ["N", 0.9012, 0.1014, 0.9711], ["O", 0.3475, 0.3821, 0.4639], ["Hf", 0.816, 0.2448, 0.983], ["Hf", 0.3597, 0.8936, 0.4136], ["N", 0.3728, 0.9182, 0.2477], ["O", 0.58, 0.995, 0.9974], ["Hf", 0.7877, 0.8393, 0.29], ["Sr", 0.9116, 0.8112, 0.5336], ["Sr", 0.8815, 0.5542, 0.3423], ["Sr", 0.5464, 0.3672, 0.8932], ["O", 0.3929, 0.7217, 0.4137], ["Sr", 0.519, 0.8072, 0.8818], ["O", 0.846, 0.1983, 0.373], ["O", 0.7297, 0.802, 0.6193]]}, "structure_after_r2scan": {"lattice_angstrom": [[12.06, -0.347, -0.262], [-0.347, 11.708, -0.209], [-0.262, -0.209, 12.51]], "sites_fractional": [["Hf", 0.7506, 0.8043, 0.774], ["Hf", 0.9218, 0.1078, 0.4845], ["O", 0.0108, 0.9715, 0.4941], ["Sr", 0.821, 0.5995, 0.9981], ["O", 0.693, 0.7309, 0.901], ["O", 0.2283, 0.5811, 0.587], ["N", 0.9504, 0.3373, 0.0648], ["Sr", 0.682, 0.1295, 0.3007], ["O", 0.0052, 0.9573, 0.1255], ["Sr", 0.323, 0.6694, 0.2143], ["Hf", 0.5622, 0.1499, 0.037], ["O", 0.0554, 0.1796, 0.2058], ["Sr", 0.4304, 0.1525, 0.547], ["Sr", 0.2694, 0.0847, 0.8405], ["Hf", 0.1582, 0.0291, 0.5798], ["Hf", 0.0362, 0.3553, 0.898], ["O", 0.6686, 0.1867, 0.8937], ["O", 0.0287, 0.5144, 0.9594], ["O", 0.0878, 0.777, 0.0062], ["N", 0.708, 0.7155, 0.3546], ["O", 0.4331, 0.9387, 0.7808], ["Hf", 0.0042, 0.7853, 0.1547], ["Sr", 0.7372, 0.2841, 0.6982], ["O", 0.2187, 0.8743, 0.523], ["Sr", 0.1721, 0.3008, 0.3601], ["O", 0.7234, 0.5567, 0.1546], ["N", 0.3582, 0.8299, 0.038], ["Sr", 0.1188, 0.7089, 0.403], ["Sr", 0.6708, 0.9917, 0.5779], ["O", 0.9493, 0.8123, 0.3177], ["O", 0.8885, 0.2927, 0.8334], ["O", 0.1377, 0.9849, 0.9531], ["O", 0.1439, 0.2392, 0.9533], ["O", 0.5038, 0.0937, 0.172], ["Hf", 0.6143, 0.6285, 0.2373], ["O", 0.5208, 0.7274, 0.1546], ["Hf", 0.5076, 0.518, 0.6696], ["Sr", 0.9217, 0.0654, 0.7781], ["O", 0.075, 0.1853, 0.5242], ["O", 0.7894, 0.9727, 0.4167], ["N", 0.1657, 0.8088, 0.2236], ["N", 0.019, 0.4126, 0.2763], ["Sr", 0.1999, 0.6256, 0.9446], ["Hf", 0.3557, 0.0926, 0.2568], ["O", 0.5567, 0.2436, 0.4145], ["O", 0.8285, 0.7873, 0.1358], ["O", 0.7727, 0.3561, 0.2615], ["Hf", 0.2198, 0.8998, 0.0871], ["Sr", 0.3119, 0.789, 0.6722], ["O", 0.4824, 0.9368, 0.512], ["O", 0.1024, 0.414, 0.7685], ["O", 0.9693, 0.6268, 0.5014], ["Sr", 0.5666, 0.732, 0.4993], ["Hf", 0.0582, 0.1059, 0.0544], ["O", 0.1594, 0.7277, 0.786], ["Hf", 0.5564, 0.054, 0.8131], ["Sr", 0.3078, 0.3094, 0.087], ["O", 0.831, 0.1323, 0.6093], ["N", 0.5437, 0.4707, 0.2611], ["O", 0.6971, 0.9607, 0.7876], ["Hf", 0.3236, 0.5527, 0.4712], ["O", 0.6422, 0.4569, 0.7255], ["N", 0.9116, 0.8332, 0.8005], ["Hf", 0.0753, 0.857, 0.8416], ["O", 0.2198, 0.4952, 0.0984], ["O", 0.4849, 0.6773, 0.7097], ["O", 0.7191, 0.4044, 0.9953], ["O", 0.3601, 0.2758, 0.2724], ["O", 0.4046, 0.4204, 0.7437], ["Hf", 0.4979, 0.8984, 0.1409], ["Sr", 0.0869, 0.0021, 0.3053], ["Hf", 0.6615, 0.3902, 0.1463], ["Sr", 0.7792, 0.9366, 0.0229], ["O", 0.7133, 0.2031, 0.1099], ["N", 0.2836, 0.0633, 0.4027], ["O", 0.9704, 0.6123, 0.1603], ["Sr", 0.2317, 0.3404, 0.6517], ["N", 0.1121, 0.9739, 0.7241], ["O", 0.2741, 0.1426, 0.654], ["O", 0.2336, 0.5353, 0.3425], ["O", 0.5788, 0.141, 0.6819], ["O", 0.671, 0.9372, 0.2001], ["Hf", 0.4703, 0.3677, 0.3713], ["Hf", 0.9228, 0.2828, 0.2243], ["Hf", 0.0556, 0.4784, 0.1303], ["Sr", 0.0521, 0.5833, 0.6711], ["N", 0.2393, 0.0727, 0.1408], ["O", 0.4974, 0.5234, 0.5048], ["O", 0.516, 0.3145, 0.0676], ["O", 0.4553, 0.159, 0.9032], ["N", 0.9058, 0.1033, 0.9735], ["O", 0.3357, 0.372, 0.4781], ["Hf", 0.8175, 0.2457, 0.9786], ["Hf", 0.35, 0.9024, 0.418], ["N", 0.4043, 0.918, 0.2663], ["O", 0.5727, 0.979, 0.9873], ["Hf", 0.7843, 0.8499, 0.2859], ["Sr", 0.8897, 0.8029, 0.5217], ["Sr", 0.8702, 0.5501, 0.3301], ["Sr", 0.5473, 0.3579, 0.8772], ["O", 0.3675, 0.7182, 0.4301], ["Sr", 0.4983, 0.7854, 0.895], ["O", 0.8846, 0.1745, 0.3478], ["O", 0.7197, 0.7913, 0.617]]}, "run_times": ["r²SCAN and HSE06 on the channel's crystal in our DFT code (8 atoms): 8 s on 16 vCPUs (Intel Xeon).", "melt, quench and vibrations of the glass with PET-MAD, 6 runs (104 atoms): 900 to 2,982 s each on 4 vCPUs (AMD EPYC, Intel Xeon).", "r²SCAN relaxation of the glass in our DFT code, 6 runs (104 atoms): 321 to 3,082 s each on 16 vCPUs (AMD EPYC, Intel Xeon).", "levels of the glass in our DFT code, once with HSE06 and twice with dielectric-dependent PBE0, 6 runs (104 atoms): 497 to 1,099 s each on 16 vCPUs (AMD EPYC, Intel Xeon).", "melt and quench of the insulator on the channel with PET-MAD, 10 runs (278 atoms): 1,179 to 1,968 s each on 16 vCPUs (AMD EPYC).", "r²SCAN relaxation of the stack in our DFT code, 10 runs (374 atoms): 199 to 702 s each on 16 vCPUs (AMD EPYC, Intel Xeon)."]}